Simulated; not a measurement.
{"formula": "Ba2YAg5S6", "space_group": "C2/m", "property": "elastic stiffness", "method": {"name": "r²SCAN, from the stresses under strains of about 1% with the atoms relaxed, at 0 K", "program": "dft", "known_error": "In our tests of r²SCAN on semiconductors and insulators without moments, the bulk modulus was typically 6% from the measured one (167 crystals), and the shear modulus 4%, mostly too high (57)."}, "notes": ["The constants are the independent ones, in Voigt's notation, with x along a and y in the plane of a and b.", "The first three moduli are a polycrystal's, as Hill's means of Reuss's and Voigt's bounds, and they give the sound speeds and the Debye temperature. The hydrostatic bulk modulus is a single crystal's, in the limit of zero pressure. The minimum conductivity is Cahill's estimate of what vibrations alone would carry in the same solid fully disordered, at high temperature, and isn't the crystal's.", "An elastically stable crystal can still have unstable vibrations.", "The remaining notes are on the crystal's structure and ground state.", "r²SCAN puts Cu's and Ag's filled d levels too high, so such a compound's gap is typically 0.6 to 1.1 eV too narrow, and can close."], "values": {"bulk_modulus_GPa": 58.0, "shear_modulus_GPa": 23.4, "young_modulus_GPa": 61.9, "poisson_ratio": 0.32, "elastically_stable": true, "elastic_constants_GPa": {"C11": 81.6, "C12": 40.7, "C13": 43.4, "C22": 97.3, "C23": 39.3, "C33": 107, "C44": 15.8, "C55": 23.4, "C66": 29.2, "C15": 7.8, "C25": -1.1, "C35": 13.2, "C46": 1.9}, "density_g_per_cm3": 5.58, "hydrostatic_bulk_modulus_GPa": 56.8, "bulk_modulus_bounds_GPa": [56.8, 59.2], "shear_modulus_bounds_GPa": [22.3, 24.5], "universal_anisotropy_index": 0.55, "bulk_over_shear_modulus": 2.48, "young_moduli_along_x_y_z_GPa": [55.8, 71.1, 75.6], "linear_compressibilities_along_x_y_z_per_TPa": [7.56, 5.02, 5.05], "longitudinal_sound_speed_km_per_s": 4.0, "transverse_sound_speed_km_per_s": 2.05, "mean_sound_speed_km_per_s": 2.29, "debye_temperature_K": 239, "minimum_lattice_thermal_conductivity_W_per_m_K": 0.55}, "structure": {"cell": {"a": 13.948, "b": 4.183, "c": 11.218, "beta": 95.14}, "sites": [["Ag", "2a", 0, 0, 0], ["Ag", "4i", 0.0185, 0, 0.2522], ["Ag", "4i", 0.3557, 0, 0.0419], ["Ba", "4i", 0.2537, 0, 0.7036], ["Y", "2d", 0, 0.5, 0.5], ["S", "4i", 0.1253, 0, 0.4527], ["S", "4i", 0.1586, 0, 0.1007], ["S", "4i", 0.4126, 0, 0.2673]], "relaxed_in": "r²SCAN", "starting_structure": "a calculated one from the Materials Project"}, "ground_state": {"method": "r²SCAN", "program": "dft", "energy_above_hull_meV_per_atom": 0, "magnetic_order": "none"}, "run_times": {"this_property": ["r²SCAN relaxation in a fixed cell for the elastic constants, 9 runs (14 atoms, 60 k-points): from 6 s (2 steps) to 18 s (4 steps) on 16 vCPUs (AMD EPYC), summing to 2.0 min."]}}